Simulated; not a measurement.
{"formula": "CsRb2TcBr8", "space_group": "P2/m", "property": "orbital make-up of the electronic states", "method": {"name": "r²SCAN+rVV10, with Löwdin's projections of the states", "program": "our DFT code", "known_error": "In our tests on 61 crystals, our DFT code and VASP agreed within 0.05 eV on a centre and 1 point on a share nine times in ten, but another choice of orbitals often changes a share by 10 to 60% of itself, and typically moves a centre by 0.1 eV, or by 0.3 for an early metal's d and 0.7 for a metal's p."}, "notes": ["Our DFT code projects the states on free atoms' orbitals, made orthogonal by Löwdin's method, and our own script averages over energy, so counts and shares are approximate.", "A shell's centre is the mean energy of the middle 80% of its filled states, over all its element's atoms, and its marks are the means around their 10% and 90% points. Its count includes its share of the bonds, so a formally empty shell has one too.", "Energies are from the Fermi level, and states are counted down to −12 eV, or −17 for Cs 5p, Rb 4p and Br 4p. A shell may have gaps between its marks, so its centre is a mean and needn't be a level. Weight in a distant band can pull a mark far out, and the centre too.", "Densities of states are of both spins, and are converged to about 5%, except beside narrow peaks and in dips. Those at the Fermi level are averaged over about 0.1 eV, so beside a steep edge they take in its tail.", "The empty d shells of Cs and Rb aren't projected on, though those of Ca, Sr and Ba are. So the other atoms' figures take in part of that weight, and can read up to about a fifth higher than they would beside one of those three.", "The rest of the states lies in shells that aren't named, such as most elements' outer s, or in no orbital, as between the atoms. Most metals' empty p shells aren't projected on, so their neighbours' counts and shares take in part of that weight.", "These states are calculated without spin–orbit coupling, which would split Br 4p, Cs 5p and Rb 4p.", "The remaining notes are on the crystal's structure and ground state.", "Without a U, r²SCAN+rVV10 can turn an insulating oxide or halide with moments into a metal.", "r²SCAN+rVV10 can give a metal moments that are too large, or that the real one lacks, and can choose the wrong order."], "caution": "Some of these results are doubtful; see the notes after them.", "values": {"filled_shells": {"Cs 5p": {"electrons_per_atom": 6.0, "centre_eV": -7.76, "lower_mark_eV": -7.8, "upper_mark_eV": -7.7}, "Rb 4p": {"electrons_per_atom": 6.0, "centre_eV": -10.12, "lower_mark_eV": -10.2, "upper_mark_eV": -10.1}, "Tc 4d": {"electrons_per_atom": 5.3, "centre_eV": -3.61, "lower_mark_eV": -4.7, "upper_mark_eV": -1.2}, "Br 4p": {"electrons_per_atom": 5.4, "centre_eV": -2.45, "lower_mark_eV": -4.3, "upper_mark_eV": -1.3}}, "states_at_the_fermi_level_per_eV_per_atom": 0.001, "shares_at_the_fermi_level_percent": {"Br 4p": 97, "the rest": 3}, "states_at_the_fermi_level_per_eV_per_atom_of_its_element": {"Tc 4d": 0.0, "Br 4p": 0.002}}, "structure": {"cell": {"a": 6.045, "b": 7.199, "c": 9.582, "beta": 106.13}, "sites": [["Cs", "1a", 0, 0, 0], ["Rb", "2n", 0.3464, 0.5, 0.6812], ["Tc", "1c", 0, 0, 0.5], ["Br", "2m", 0.3484, 0, 0.7193], ["Br", "2n", 0.2455, 0.5, 0.0033], ["Br", "4o", 0.1683, 0.2454, 0.3721]], "relaxed_in": "r²SCAN+rVV10", "starting_structure": "a calculated one from the Alexandria database"}, "ground_state": {"method": "r²SCAN+rVV10", "program": "our DFT code", "energy_above_hull_meV_per_atom": 53, "magnetic_order": "antiferromagnetic", "kind_of_order_is_decided_in_this_method": false}, "notes_on_the_results": {"notes": ["Averaged over about 0.1 eV, the curve that gives the ranges' means has 0.037 at its own Fermi level, so the figures at the Fermi level depend much on how the states are smeared and sampled.", "Within 1.5 eV of the Fermi level the density of states, per eV and atom and averaged over about 0.1 eV, is highest (2.14) at −1.45 eV. It stays above half of that from −2.58 to −1.07 eV, which reaches beyond those 1.5 eV. Unaveraged, it is under 0.002, as in a gap or a very light band, from about +1.07 to +1.62 eV.", "The remaining notes are on the crystal's structure and ground state.", "The magnetic order is undecided, since the orders that were compared may have ended in different structures or states."]}, "run_times": {"this_property": ["Our DFT code, r²SCAN+rVV10 single point with density of states (24 atoms, 3×3×3 k-mesh, 448-point k-mesh for the density of states, spin-polarised): 2.8 min on 16 vCPUs (Intel Xeon)."]}}